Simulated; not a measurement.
{"formula": "Ba2HgS3", "space_group": "Pnma", "property": "electric field gradients and quadrupole couplings", "method": {"name": "r²SCAN+rVV10", "program": "dft", "known_error": "These runs use's own PAW data, which differ from the ground state's."}, "notes": ["The gradients are for atoms at rest. Vzz is the tensor's principal value of largest size. A coupling is the size of eQVzz/h, for the isotope's tabulated quadrupole moment Q (Stone, IAEA, INDC(NDS)-0833, 2021). A site's number counts its element's sites in the structure's order.", "Spin–orbit coupling is left out, which can move the gradients at and beside Hg. In our tests it moved some heavy elements' by next to nothing, and Bi's in Bi₂Se₃ by over half.", "We haven't compared a gradient at Hg with measurement, so the known error doesn't cover it.", "The remaining notes are on the crystal's structure and ground state.", "The gap in r²SCAN+rVV10 is typically 20 to 30% too narrow, by our tests."], "caution": "Some of these results are doubtful; see the notes after them.", "structure": {"cell": {"a": 8.92, "b": 4.35, "c": 17.266}, "sites": [["Ba", "4c", 0.076, 0.25, 0.2149], ["Ba", "4c", 0.2411, 0.25, 0.9602], ["Hg", "4c", 0.1242, 0.25, 0.6329], ["S", "4c", 0.015, 0.25, 0.404], ["S", "4c", 0.189, 0.25, 0.7778], ["S", "4c", 0.3845, 0.25, 0.5717]], "relaxed_in": "r²SCAN+rVV10", "starting_structure": "a calculated one from the Materials Project"}, "values": {"sites": {"Ba1": {"Vzz_1e21_V_per_m2": -4.62, "asymmetry": 0.87, "isotope": "137Ba", "quadrupole_coupling_size_MHz": 26.4, "highest_NQR_line_MHz": 14.8}, "Ba2": {"Vzz_1e21_V_per_m2": -4.94, "asymmetry": 0.1, "isotope": "137Ba", "quadrupole_coupling_size_MHz": 28.2, "highest_NQR_line_MHz": 14.1}, "Hg": {"Vzz_1e21_V_per_m2": -3.71, "asymmetry": 0.43, "Vzz_axis": "at 26° to its shortest bond (to S)", "isotope": "201Hg", "quadrupole_coupling_size_MHz": 34.7, "highest_NQR_line_MHz": 17.9}, "S1": {"Vzz_1e21_V_per_m2": -10.3, "asymmetry": 0.95, "isotope": "33S", "quadrupole_coupling_size_MHz": 17.2, "highest_NQR_line_MHz": 9.82}, "S2": {"Vzz_1e21_V_per_m2": 9.82, "asymmetry": 0.13, "isotope": "33S", "quadrupole_coupling_size_MHz": 16.5, "highest_NQR_line_MHz": 8.26}, "S3": {"Vzz_1e21_V_per_m2": 9.75, "asymmetry": 0.03, "isotope": "33S", "quadrupole_coupling_size_MHz": 16.4, "highest_NQR_line_MHz": 8.18}}}, "ground_state": {"method": "r²SCAN+rVV10", "program": "dft", "energy_above_hull_meV_per_atom": 0, "magnetic_order": "none"}, "notes_on_the_results": {"notes": ["Where the asymmetry is near 1, Vzz's sign and axis say little."]}, "run_times": {"this_property": ["r²SCAN+rVV10 single point with electric field gradients (24 atoms, 72 k-points): 41 s on 4 vCPUs (Intel Xeon)."]}}